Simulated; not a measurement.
{"formula": "KPO3NH3", "space_group": "P2_1/c", "property": "Seebeck coefficient against doping and temperature", "of": {"carriers": "electrons"}, "method": {"name": "Boltzmann equation at a constant relaxation time, on HSE06's bands with spin–orbit coupling, as our own script fitted them to its levels and r²SCAN's", "program": "The DFT code and BoltzTraP2 26.3.1", "known_error": "In our only tests with gaps over 1 eV in r²SCAN, on three oxides and TiCoSb, whose gaps reach 2.2 eV, it fell short of all 14 measured coefficients, typically by a third. Our checks add no k-points between the lines that a note describes, so a value can occasionally be off by several times what they show, above all where many bands cross near an edge, as in a supercell."}, "notes": ["Each mass is that of one parabolic band with as many electrons and the same conductivity or Seebeck coefficient.", "The values without an axis are for grains of all orientations side by side. In so low a symmetry the axes are the conductivity's principal ones, which are found anew at each doping and temperature.", "While one sign of carrier conducts, the coefficient depends on how the relaxation time changes with energy, and not on its length. The second set of values has scattering in proportion to the density of states, which in doped crystals missed measurements by more, nearly always falling short, and sometimes had the wrong sign.", "The highest power factor is sought among the dopings of 10¹⁷ to 10²¹ per cm³ that give the coefficient the carriers' own sign, and leave the Fermi level within 0.5 eV of the gap.", "Doping only moves the Fermi level in the static crystal's bands, which is crude at 10²¹ per cm³. Phonon drag and polarons are left out, and whether the crystal can be so doped or so heated isn't calculated.", "The remaining notes are on the crystal's structure and ground state.", "The gap in r²SCAN is typically 20 to 30% too narrow, by our tests."], "caution": "The crystal's structure or ground state is in some doubt; see the notes after the results.", "structure": {"cell": {"a": 6.118, "b": 6.878, "c": 11.872, "beta": 120.42}, "sites": [["K", "4e", 0.0386, 0.0114, 0.2901], ["P", "4e", 0.34, 0.6588, 0.5889], ["O", "4e", 0.1406, 0.7041, 0.4491], ["O", "4e", 0.2698, 0.7155, 0.6896], ["O", "4e", 0.3908, 0.205, 0.8752], ["N", "4e", 0.3354, 0.103, 0.0901], ["H", "4e", 0.1613, 0.1514, 0.0755], ["H", "4e", 0.3566, 0.1525, 0.0133], ["H", "4e", 0.4798, 0.1638, 0.1763]], "relaxed_in": "r²SCAN", "starting_structure": "a calculated one from the Materials Project"}, "values": {"net_doping_per_cm3": [1e+18, 1e+19, 1e+20, 1e+21], "seebeck_coefficient_microvolt_per_K": {"300 K": [-418, -226, -75, null], "600 K": [-508, -312, -135, null], "900 K": [-562, -364, -178, null]}, "seebeck_coefficient_with_scattering_by_density_of_states_microvolt_per_K": {"300 K": [-374, -185, -50, null], "600 K": [-462, -267, -98, null], "900 K": [-513, -316, -135, null]}, "seebeck_coefficient_by_axis_microvolt_per_K": {"best conducting": {"300 K": [-418, -227, -76, null], "600 K": [-509, -313, -135, null], "900 K": [-562, -365, -179, null]}, "second": {"300 K": [null, null, -75, null], "600 K": [-508, -312, -134, null], "900 K": [-561, -364, -178, null]}, "third": {"300 K": [-418, -226, -75, null], "600 K": [-508, -312, -134, null], "900 K": [-561, -364, -178, null]}}, "conductivity_over_relaxation_time_1e18_per_ohm_m_s": {"300 K": [0.05, 0.5, 4.8, null], "600 K": [0.049, 0.49, 4.8, null], "900 K": [0.048, 0.48, 4.7, null]}, "conductivity_over_relaxation_time_by_axis_1e18_per_ohm_m_s": {"best conducting": {"300 K": [0.055, 0.55, 5.3, null], "600 K": [0.054, 0.54, 5.3, null], "900 K": [0.053, 0.53, 5.2, null]}, "second": {"300 K": [null, null, 4.6, null], "600 K": [0.047, 0.47, 4.6, null], "900 K": [0.046, 0.46, 4.5, null]}, "third": {"300 K": [0.047, 0.47, 4.5, null], "600 K": [0.046, 0.46, 4.5, null], "900 K": [0.045, 0.45, 4.4, null]}}, "fermi_level_above_the_conduction_band_bottom_eV": {"300 K": [-0.06, 0.01, 0.13, null], "600 K": [-0.17, -0.05, 0.12, null], "900 K": [-0.31, -0.13, 0.09, null]}, "conductivity_mass_in_electron_masses": {"300 K": [0.56, 0.57, 0.58, null], "600 K": [0.58, 0.58, 0.59, null], "900 K": [0.59, 0.59, 0.6, null]}, "seebeck_mass_in_electron_masses": {"300 K": [0.56, 0.56, 0.56, null], "600 K": [0.56, 0.56, 0.57, null], "900 K": [0.57, 0.57, 0.57, null]}, "highest_power_factor_over_relaxation_time_1e10_W_per_m_K2_s": {"300 K": 3.1, "600 K": 8.7, "900 K": 16}, "doping_at_that_power_factor_per_cm3": {"300 K": 4e+19, "600 K": 1e+20, "900 K": 2e+20}, "seebeck_coefficient_at_that_power_factor_microvolt_per_K": {"300 K": -133, "600 K": -132, "900 K": -136}, "gap_of_these_bands_eV": 6.51}, "ground_state": {"method": "r²SCAN", "program": "dft", "energy_above_hull_meV_per_atom": 0, "magnetic_order": "none"}, "notes_on_the_results": {"notes": ["The bands are r²SCAN's, corrected by a fit to HSE06's own levels at 36 k-points. Near the edges the fit misses a point that is left out of it by about 1 meV, on average.", "The bands have a gap of 6.51 eV, against a gap of 5.40 eV in r²SCAN with spin–orbit coupling.", "Within 0.3 eV of their bottom, the conduction bands have minima at Γ (one valley).", "The sums count the calculated bands' states within 1.2 eV of the band edges, with BoltzTraP2's limit on the Fermi function's argument (fd._FD_XMAX) set to 60. For the second set, our script finds the mean squared velocity at each energy in bins of 0.005 meV, on up to eight randomly shifted k-meshes.", "BoltzTraP2 interpolated the bands from 330 k-points that symmetry leaves distinct, and misses further points near the edges by about 1 meV. The crystal's lattice planes lie up to 10.2 Å apart, so each k-point near a band edge was put on a line of 12 across the zone, at right angles to those planes. As a check, the sums were repeated with lines of half as many, and with a Fourier series that is smoother from one line to the next, each time with other random shifts. That changes the given tables of Seebeck coefficients and conductivities by 4% or less, with a coefficient's size taken as at least 86 μV/K and at most 500. Any that it changes by over 5%, or doesn't give, is null, as is an axis's coefficient wherever its conductivity is. So is any mass or power factor that rests on one, or itself changes by over 10%, or whose best doping isn't settled.", "A Seebeck coefficient is also null where the Fermi level would lie over 0.5 eV beyond the gap, which wasn't calculated.", "The remaining notes are on the crystal's structure and ground state.", "Learned potentials relaxed some other structures of this formula and put them higher, and DFT didn't calculate them, so one may still be lower."]}, "run_times": {"this_property": ["r²SCAN+SOC single point with band energies, 4 runs (36 atoms, 24 k-points): from 9 s (bands at 6 k-points) to 96 s (bands at 91 k-points) on 16 vCPUs, summing to 3.1 min.", "Gaussian-process model of a hybrid's correction to the bands, 3 runs: 1 s each on 4 vCPUs (AMD EPYC), summing to 3 s.", "HSE06+SOC single point with band energies, 3 runs (36 atoms, 12 k-points, light settings): from 94 s (bands at 9 k-points) to 3.2 min (bands at 12 k-points) on 32 vCPUs (Intel Xeon), summing to 6.7 min.", "r²SCAN+SOC single point with band energies, 3 runs (36 atoms, 24 k-points): from 41 s (bands at 69 k-points) to 83 s (bands at 68 k-points) on 16 vCPUs (Intel Xeon), summing to 3.3 min.", "BoltzTraP2, band interpolation and Boltzmann transport, 3 runs (36 atoms, 14 bands): from 16 s (234 irreducible k-points) to 18 s (330 irreducible k-points) on 4 vCPUs (Intel Xeon), summing to 51 s.", "BoltzTraP2, band interpolation and search for valleys (36 atoms, 14 bands, 130 irreducible k-points): 2 s on 4 vCPUs (Intel Xeon).", "Together these used 5.3 vCPU-hours."]}}